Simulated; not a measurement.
{"formula": "FeSnSbO6", "space_group": "P4_2nm", "property": "dielectric response", "method": {"name": "r²SCAN+U (U = 2.5 eV on Fe) finite displacements for the vibrations and the Born charges, by forces and Berry phases, and HSE06 perturbation theory for the electronic permittivity, at 0 K, in its magnetic order and averaged over that order's domains", "program": "dft", "known_error": "In our tests of this method on magnetic insulators in which HSE06 gave a value, most of them with a U, the electronic permittivity was typically 5% from the measured one (12 crystals, whose mean errors reached 10%), and the static one typically 7% (15, many measured at room temperature, whose mean errors reached 21%)."}, "notes": ["Perturbation theory here doesn't take r²SCAN with spin, so the electronic permittivity is HSE06's, on the same structure.", "The indices and the reflectance, at normal incidence, hold well below the gap and above the vibrations, and the polarisability is by Clausius and Mossotti's relation. A single permittivity is a mean over directions, and the single index and the reflectance follow from the mean electronic permittivity. The principal indices are listed lowest first, and the birefringence is their spread.", "Tensors have x along a and y in the plane of a and b, and a Born tensor is that of the atom at its site's listed position, with a row for each direction of the field. An element's sites are numbered in the structure's order.", "The listed frequencies are harmonic, at Γ and transverse, with each degenerate set given once. Stability away from Γ wasn't calculated.", "The static permittivity is for a cell that keeps its shape, so it leaves out any part from a piezoelectric strain.", "The values leave out spin–orbit coupling.", "The remaining notes are on the crystal's structure and ground state.", "In our tests on oxides, the gap in r²SCAN with a U missed measured ones by 0.5 eV on average, and was about as often too wide as too narrow.", "r²SCAN+U can choose the wrong magnetic order, or give one to a crystal that really has none."], "values": {"static_permittivity": 13.4, "electronic_permittivity": 4.35, "ionic_permittivity": 9.02, "refractive_index": 2.09, "principal_refractive_indices": [2.047, 2.047, 2.163], "birefringence": 0.117, "reflectance_below_the_gap": 0.124, "electronic_polarisability_Å3_per_formula_unit": 13.0, "static_permittivity_tensor": [[14.0, 0, 0], [0, 14.0, 0], [0, 0, 12.1]], "electronic_permittivity_tensor": [[4.19, 0, 0], [0, 4.19, 0], [0, 0, 4.68]], "born_charges_e": [{"site": "Fe", "mean": 3.94, "tensor": [[3.74, -0.53, 0], [-0.53, 3.74, 0], [0, 0, 4.34]]}, {"site": "Sn", "mean": 4.38, "tensor": [[4.26, -0.48, 0], [-0.48, 4.26, 0], [0, 0, 4.64]]}, {"site": "Sb", "mean": 5.04, "tensor": [[4.92, -0.63, 0], [-0.63, 4.92, 0], [0, 0, 5.27]]}, {"site": "O1", "mean": -2.22, "tensor": [[-2.07, -0.71, 0.01], [-0.71, -2.07, 0.01], [0.07, 0.07, -2.53]]}, {"site": "O2", "mean": -2.24, "tensor": [[-2.21, -0.87, -0.09], [-0.87, -2.21, -0.09], [-0.15, -0.15, -2.32]]}, {"site": "O3", "mean": -2.21, "tensor": [[-2.18, -0.86, 0.1], [-0.86, -2.18, 0.1], [0.06, 0.06, -2.28]]}], "infrared_active_frequencies_cm-1": [112, 134, 215, 237, 265, 274, 280, 290, 311, 314, 441, 449, 481, 520, 558, 561, 586, 609, 620, 630, 720, 750], "permittivity_that_each_adds": [0.0, 0.0, 0.38, 1.29, 2.7, 0.09, 0.06, 0.0, 0.33, 0.62, 2.1, 0.0, 0.08, 0.34, 0.01, 0.15, 0.03, 0.1, 0.74, 0.0, 0.0, 0.0], "other_optical_frequencies_cm-1": [127, 160, 203, 243, 247, 290, 329, 364, 393, 537, 602, 637, 657, 705, 774], "highest_polar_longitudinal_frequency_cm-1": 765}, "structure": {"cell": {"a": 4.686, "c": 9.366}, "sites": [["Fe", "2a", 0, 0, 0], ["Sn", "2a", 0, 0, 0.3321], ["Sb", "2a", 0, 0, 0.666], ["O", "4c", 0.19, 0.19, 0.8298], ["O", "4c", 0.1994, 0.1994, 0.1641], ["O", "4c", 0.195, 0.195, 0.5045]], "relaxed_in": "r²SCAN+U (U = 2.5 eV on Fe)", "starting_structure": "a guess, made by putting other elements into another crystal's structure, and relaxing or resizing it with learned potentials"}, "ground_state": {"method": "r²SCAN+U", "program": "dft", "energy_above_hull_meV_per_atom": 0, "magnetic_order": "antiferromagnetic"}, "notes_on_the_results": {"notes": ["Of the 9.02 that the ions add to the mean permittivity, 2.70 comes from the vibration at 265 cm⁻¹ (kinetic energy 87% O and 10% Sb), 2.10 from that at 441 cm⁻¹ (75% O and 17% Sb) and 1.29 from that at 237 cm⁻¹ (71% Fe and 19% O). The lowest vibration that adds 0.1 or more is at 215 cm⁻¹ (53% Sn, 25% O and 17% Sb), and adds 0.38. The polar vibrations' mean frequency, weighted by what each adds and taken over inverse squares, is 306 cm⁻¹.", "The lowest optical vibration's kinetic energy is 55% Sn and 36% Sb, and the highest one's 99% O.", "For comparison, the crystal was relaxed again and calculated wholly in PBEsol, with a U of 3.5 eV on Fe. Its volume there is 0.6% larger. Its gap on the k-mesh is then 1.70 eV. That gives a mean electronic permittivity of 5.46 and a static one of 15.7, with the lowest vibration at 105 cm⁻¹. That relaxation, and any run in PBEsol with phonons or Berry phases, count in this record's times, but not in its values."]}, "run_times": {"this_property": ["r²SCAN+U finite-difference Γ-point phonons with their ground state (36 atoms, 32 k-points, spin-polarised): 20 min on 16 vCPUs (AMD EPYC).", "r²SCAN+U single point with Berry-phase polarisation, 55 runs (36 atoms, 54 k-points, spin-polarised): 28 to 66 s each on 16 vCPUs (AMD EPYC), summing to 49 min.", "HSE06 single point (36 atoms, 12 k-points, spin-polarised): 57 s on 16 vCPUs (AMD EPYC).", "HSE06 DFPT permittivity and Born charges with their ground state (36 atoms, 12 k-points, further k-points of its own for the field's response, spin-polarised): 12 min on 32 vCPUs (AMD EPYC).", "PBEsol+U single point (36 atoms, 24 k-points, spin-polarised): 31 s on 4 vCPUs (AMD EPYC).", "PBEsol+U single point (36 atoms, 90 k-points, spin-polarised): 46 s on 16 vCPUs (AMD EPYC).", "PBEsol+U relaxation (36 atoms, 24 k-points, spin-polarised, 6 steps): 32 s on 16 vCPUs (AMD EPYC).", "PBEsol+U single point with band energies, 2 runs (36 atoms, 90 k-points, spin-polarised): 34 s (bands at 5 k-points) and 78 s (bands at 66 k-points) on 16 vCPUs (AMD EPYC).", "PBEsol+U DFPT Γ-point phonons, permittivity and Born charges with their ground state (36 atoms, 32 k-points, further k-points of its own for the field's response, spin-polarised): 5.0 min on 16 vCPUs (AMD EPYC).", "Together these used 27 vCPU-hours."]}}